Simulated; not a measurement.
{"formula": "Ca2YNbO6", "space_group": "C2/m", "property": "orbital make-up of the electronic states", "method": {"name": "r²SCAN, with Löwdin's projections of the states", "program": "our DFT code", "known_error": "In our tests on 61 crystals, our DFT code and VASP agreed within 0.05 eV on a centre and 1 point on a share nine times in ten, but another choice of orbitals often changes a share by 10 to 60% of itself, and typically moves a centre by 0.1 eV, or by 0.3 for an early metal's d and 0.7 for a metal's p."}, "notes": ["Our DFT code projects the states on free atoms' orbitals, made orthogonal by Löwdin's method, and our own script averages over energy, so counts and shares are approximate.", "A shell's centre is the mean energy of the middle 80% of its filled states, over all its element's atoms, and its marks are the means around their 10% and 90% points. Its count includes its share of the bonds, so a formally empty shell has one too.", "What a shell has below the lowest energy that is counted, as in the 2s bands of N, O and F, is left out, so its count can be short.", "Energies are from the valence-band top, and states are counted down to −12 eV. A shell may have gaps between its marks, so its centre is a mean and needn't be a level. Weight in a distant band can pull a mark far out, and the centre too.", "The shares of the highest filled and the lowest empty state are means over any states that are degenerate with them. Those within 0.3 eV can differ, since a flatter band nearby can outweigh that state.", "The rest of the states lies in shells that aren't named, such as most elements' outer s, or in no orbital, as between the atoms. Most metals' empty p shells aren't projected on, so their neighbours' counts and shares take in part of that weight.", "The empty d shell of Ca is projected on for the shares, and not for the counts.", "The d shells of Ca and Y are wide enough to take in part of the neighbours' states, so their weight in the filled states can be too high.", "The remaining notes are on the crystal's structure and ground state.", "In a wide-gap oxide of Ti, V, Nb, Ta, Mo or W, the gap in r²SCAN is typically 0 to 15% below the measured edge of absorption, by our tests."], "caution": "The crystal's structure or ground state is in some doubt; see the notes after the results.", "structure": {"cell": {"a": 9.787, "b": 5.775, "c": 5.695, "beta": 124.26}, "sites": [["Ca", "4i", 0.2479, 0, 0.7188], ["Y", "2a", 0, 0, 0], ["Nb", "2d", 0, 0.5, 0.5], ["O", "4i", 0.2697, 0, 0.1468], ["O", "8j", 0.0693, 0.2605, 0.336]], "relaxed_in": "r²SCAN", "starting_structure": "a calculated one from the Alexandria database"}, "values": {"filled_shells": {"Y 4d": {"electrons_per_atom": 1.2, "centre_eV": -2.29, "lower_mark_eV": -3.7, "upper_mark_eV": -0.7}, "Nb 4d": {"electrons_per_atom": 2.5, "centre_eV": -3.27, "lower_mark_eV": -3.8, "upper_mark_eV": -2.2}, "O 2p": {"electrons_per_atom": 5.1, "centre_eV": -1.63, "lower_mark_eV": -3.5, "upper_mark_eV": -0.3}}, "shares_within_0.3_eV_of_the_valence_band_top_percent": {"O 2p": 95, "Ca 3d": 2, "Y 4d": 1, "the rest": 2}, "shares_within_0.3_eV_of_the_conduction_band_bottom_percent": {"Nb 4d": 62, "Y 4d": 18, "O 2p": 10, "Ca 3d": 6, "the rest": 4}, "shares_of_the_highest_filled_state_percent": {"O 2p": 98, "the rest": 2}, "shares_of_the_lowest_empty_state_percent": {"Nb 4d": 58, "Y 4d": 22, "O 2p": 9, "Ca 3d": 8, "the rest": 3}}, "ground_state": {"method": "r²SCAN", "program": "our DFT code", "energy_above_hull_meV_per_atom": 41, "magnetic_order": "none"}, "notes_on_the_results": {"notes": ["The remaining notes are on the crystal's structure and ground state.", "Another structure of this formula, one from the Materials Project in space group P2_1/c, lies 31 meV per atom below the crystal."]}, "run_times": {"this_property": ["Our DFT code, r²SCAN single point with density of states, 2 runs (10 atoms, 6×6×6 k-mesh, 12×12×12 k-mesh for the density of states): 19 to 20 s each on 16 vCPUs (AMD EPYC).", "Of these, the runs added for the analysis of the shells (methods run: r²SCAN) used 5.1 vCPU-minutes.", "Of these, the runs added for the analysis of the band edges (methods run: r²SCAN) used 5.3 vCPU-minutes.", "A calculation may also rest on runs that weren't added for it."]}}